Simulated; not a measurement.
{"formula": "TiAuZn6", "space_group": "P4/mmm", "property": "plasma frequency and Fermi velocity", "method": {"name": "r²SCAN", "program": "The DFT code and BoltzTraP2 26.3.1", "known_error": "In our tests on 28 metals, its plasma frequencies missed the measured ones by 13% in the median and were mostly too high, most of all in the magnets Fe and FeSn, at 1.7 and 2.6 times the measured."}, "notes": ["BoltzTraP2 interpolated the bands from 175 irreducible k-points. The sums over the Fermi surface are at 300 K, without spin–orbit coupling. The plasma frequency is Drude's, unscreened. All electrons are taken to have one mean free path λ, which isn't calculated. Correlations that make electrons heavier are left out."], "structure": {"cell": {"a": 4.077, "c": 7.065}, "sites": [["Ti", "1a", 0, 0, 0], ["Au", "1b", 0, 0, 0.5], ["Zn", "1c", 0.5, 0.5, 0], ["Zn", "1d", 0.5, 0.5, 0.5], ["Zn", "4i", 0, 0.5, 0.2497]], "relaxed_in": "r²SCAN", "starting_structure": "a calculated one from the Alexandria database"}, "values": {"plasma_frequency_eV": 4.93, "rms_fermi_velocity_1e5_m_per_s": 6.42, "resistivity_times_mean_free_path_1e-16_ohm_m2": 14.5, "lowest_plasma_frequency_eV": 3.59, "highest_plasma_frequency_eV": 5.48, "resistivity_times_mean_free_path_along_best_axis_1e-16_ohm_m2": 12.4, "resistivity_times_mean_free_path_along_worst_axis_1e-16_ohm_m2": 22.0}, "ground_state": {"method": "r²SCAN", "program": "dft", "energy_above_hull_meV_per_atom": 27, "magnetic_order": "none"}, "notes_on_the_results": {"notes": ["The plasma frequency is 5.48 eV in the ab plane and 3.59 along c, with a root mean square of 4.93. On their own k-mesh, these sums have 0.33 states per eV and atom at the Fermi level.", "The resistivity times λ is 12.4 × 10⁻¹⁶ Ω m² in the ab plane and 22.0 along c, with a harmonic mean of 14.5."]}, "run_times": {"this_property": ["r²SCAN single point with band energies, 2 runs (8 atoms, 384 k-points): 8 s (bands at 75 k-points) and 9 s (bands at 175 k-points) on 4 vCPUs (AMD EPYC).", "r²SCAN single point with band energies (8 atoms, 384 k-points, bands at 320 k-points): 11 s on 16 vCPUs (Intel Xeon).", "BoltzTraP2, band interpolation and Boltzmann transport, 2 runs (8 atoms, 5 bands): 8 s (75 irreducible k-points) and 8 s (175 irreducible k-points) on 4 vCPUs (Intel Xeon).", "Together these used 5.1 vCPU-minutes."]}}